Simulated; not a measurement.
{"formula": "Na3Rh3GeO8", "space_group": "R-3m", "property": "band gap", "method": {"name": "HSE06, without phonons or spin–orbit coupling, but for the values that name the coupling", "program": "dft", "known_error": "In our tests on 13 compounds of Ru, Rh or Os without moments, to which it gave under 2.3 eV, HSE06's gap was always wider than the measured one, by 0.35 eV on average."}, "notes": ["If this gap lies between the filled and the empty d levels of Rh, excitations within that shell can absorb light far below it.", "Coordinates of k are in the reciprocal axes of the conventional cell."], "structure": {"cell": {"a": 6.056, "c": 16.015}, "sites": [["Na", "9d", 0.5, 0, 0.5], ["Rh", "9e", 0.5, 0, 0], ["Ge", "3a", 0, 0, 0], ["O", "6c", 0, 0, 0.2666], ["O", "18h", 0.1559, 0.8441, 0.0633]], "relaxed_in": "r²SCAN", "starting_structure": "a calculated one from the Alexandria database"}, "values": {"band_gap_eV": 3.18, "gap_type": "direct", "valence_top_at": "zone-boundary point k = (0, 0.5, 1)", "conduction_bottom_at": "zone-boundary point k = (0, 0.5, 1)", "least_direct_gap_eV": 3.18, "band_gap_with_spin_orbit_eV": 3.18}, "ground_state": {"method": "r²SCAN", "program": "dft", "energy_above_hull_meV_per_atom": 1, "band_gap_eV": 1.68, "magnetic_order": "none"}, "notes_on_the_results": {"notes": ["Spin–orbit coupling doesn't change the gap in r²SCAN on this structure, and so is taken not to change HSE06's."]}, "run_times": {"this_property": ["HSE06 single point (15 atoms, 4×4×4 k-mesh): 21 s on 16 vCPUs (Intel Xeon).", "r²SCAN+SOC single point with band energies (15 atoms, 4×4×4 k-mesh, with a search for the band edges over many further k-points): 14 s on 16 vCPUs (Intel Xeon).", "Together these used 9.3 vCPU-minutes.", "Of these, the runs added for a study of the band edges with spin–orbit coupling (methods run: r²SCAN+SOC) used 3.7 vCPU-minutes.", "A calculation may also rest on runs that weren't added for it."]}}